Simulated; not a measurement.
{"property": "formation energy and charge levels of a defect in a 2D semiconductor or insulator", "host": "monolayer TiS₃ (ZrSe₃ type)", "formula": "TiS3", "defect": "Re on a site of Ti", "symbol": "Re_Ti", "series": ["Atoms on a site of Ti, in monolayer TiS₃, with what is put in changing", "Monolayers with Re on the site of a cation, with the host changing"], "method": "Plane-wave PAW DFT in our DFT code, on a free-standing monolayer that repeats only in its plane, with no symmetry and no vibrations. r²SCAN+rVV10 made 102 rough relaxations in a cell of 64 sites at one k-point, from different sites, remade bonds, random moves and net spins, and from the lowest neutral shapes among 120 relaxations in the learned potential PET-MAD and in another. r²SCAN+rVV10 relaxed the lowest few at each charge in the main cell of 192 sites at Γ, and HSE06, which has no dispersion here, relaxed the lowest few of those, and each charge's shape at the next. r²SCAN+rVV10 also tried HSE06's lowest. rev-vdW-DF2 relaxed only r²SCAN+rVV10's lowest, or failing that HSE06's. Each of these three functionals has its own lattice, which is held. Forces were brought under 0.025 eV/Å. The charges from −2 to +2 were tried. The screened hybrid is a single point on HSE06's structure. It is r²SCAN with a share of exact exchange that follows the sheet's calculated screening, from 8% at short range to 100% at long range. Spin–orbit coupling is only in the values that name it, which are single points with any moment along the normal. Each listed charge's lowest state in the main cell was tested by our DFT code's search for lower electronic states. A charged cell is corrected to a lone defect by our own form of the dielectric-slab correction (after Komsa and others, Phys. Rev. X 4, 031044), with r²SCAN+rVV10's static polarisabilities and the far atoms' potentials.", "lab_check_and_known_error": "This kind missed its lab check for levels, sites and ionisation energies, and passed it for the type of doping. The levels were measured by tunnelling in Mo and W dichalcogenides on substrates, while these sheets are free, and are themselves uncertain by 0.1 to 0.35 eV. With spin–orbit shifts added, HSE06's one-electron levels missed 21 measured depths by 0.30 eV on average (14% of the gap, against a mark of 10%), mostly by being shallower, and ordered 87% of clearly different pairs rightly. Its charge transition levels missed 12 by 0.29 eV (15%), the screened hybrid's by 0.27 (14%), and both ordered only 55% rightly. HSE06 had the measured type of doping in 24 of 26 cases, and the site, shape or spin in 10 of 14, some of them measured on thicker crystals, and two hosts' ionisation energies missed by 3% on average. Before doubtful measurements were set aside those were 25 of 29, 10 of 15 and, for three hosts, 6%. No formation energy was checked against a measurement. In r²SCAN+rVV10, and mostly in Mo and W dichalcogenides, a cell about twice as large moved formation energies and levels by 0.02 eV on average (under 1% of the mean energy or gap), though a shallow carrier's can move by 0.2. In that functional VASP repeated 49 formation energies to 0.02 eV on average (0.7% of their mean size), and 99 levels to under 0.01 eV (0.3% of the gap). In 59 cases from across this kind, a search with three times the starts found an HSE06 state that was over 0.1 eV lower (4% of a typical gap) at 10 of 195 charges, by up to 0.85 eV, though at none in a Mo or W dichalcogenide.", "definitions": "A defect counts as named while its guests stay near their sites and no other atom leaves its own by most of a bond. Other defects of the same atoms, such as swaps, weren't searched in full. Charge transition levels are thermodynamic, between the lowest shapes and spins found at each charge, and include the weakly screened energy of charging a sheet in vacuum. Of the band gaps, only the screened hybrid's and G₀W₀'s have that energy too, so a level just beyond another method's edge (a negative depth) can be inside a free sheet's gap. The screened hybrid's depths can be a few tenths of an eV too large, as its gap is mostly wider than G₀W₀'s and lacks spin–orbit coupling. A substrate or a dielectric would narrow the gap, and make donors and acceptors shallower. A carrier spreads over the cell if its mean weight on the outer half of the atoms is over 60% of that on all. A charge that is only such a carrier isn't counted, and a method that doesn't hold a charge has no value for its levels. A defect that is positive at mid-gap acts as a donor, and one that is negative as an acceptor, while a neutral one may still be a deep trap. There two charges are given where a level lies within 0.1 eV, and a neutral defect's spread carrier counts as given up. The screening length is 2π times the in-plane polarisability. One-electron levels are Kohn–Sham eigenvalues above that method's valence band, aligned by the far atoms with no charge correction. They're among the ten bands on either side of the last filled one, less those that spread over the cell. Without spin or spin–orbit coupling each holds two electrons. HSE06's solid reservoirs have r²SCAN+rVV10's cells, which are scaled to its own minimum unless they hold layers, chains or molecules. In a limit that is rich in one of the host's elements, the monolayer sets the other's, and no further compound is considered. A method in which the monolayer is unstable against its elements has no such limits. Heights count from the bent sheet, and nearest atoms are in Å from the defect's middle, with z along the normal. Moments are Hirshfeld's. A small v is a vacancy.", "notes": ["HSE06 suits metals poorly, so its formation energies that rest on metallic Re are less sure, though the levels don't rest on that. In HSE06, r²SCAN+rVV10 and rev-vdW-DF2 that metal has a cohesion of about 6.8, 8.0 and 8.1 eV an atom.", "At the charge +2, r²SCAN+rVV10 didn't hold a further hole at the defect.", "In r²SCAN+rVV10 the level to the charge -2 lies well inside the conduction band, and isn't listed."], "host_values": {"lattice_constants_Å": {"HSE06": [3.395, 5.007], "r²SCAN+rVV10": [3.401, 5.007], "rev-vdW-DF2": [3.396, 4.993]}, "bonds_in_HSE06_Å": {"S–S": [2.03], "Ti–S": [2.44, 2.47, 2.66]}, "band_gap_eV": {"HSE06": 1.09, "screened hybrid": 1.51, "r²SCAN+rVV10": 0.52, "rev-vdW-DF2": 0.3, "r²SCAN+rVV10 with spin–orbit coupling": 0.52, "G₀W₀ from r²SCAN, on HSE06's structure": 1.37}, "valence_band_from_the_vacuum_eV": {"HSE06": -5.76, "screened hybrid": -6.03, "r²SCAN+rVV10": -5.59, "rev-vdW-DF2": -5.58, "r²SCAN+rVV10 with spin–orbit coupling": -5.59}, "static_screening_length_in_r²SCAN+rVV10_Å": 69.6, "formation_energy_eV_per_formula_unit": {"HSE06": -4.48, "r²SCAN+rVV10": -4.47, "rev-vdW-DF2": -4.16}}, "formation_energy_when_neutral_eV": {"caution": "Some of these results are doubtful; see the notes after them.", "from hcp Re and hcp Ti": {"HSE06": 4.13, "r²SCAN+rVV10": 3.99, "rev-vdW-DF2": 3.55}, "on the two limits": "They are lower bounds, since a guest's own compounds with the host's elements may form first, which can raise them by several eV.", "Ti-rich, with Re from hcp Re": {"HSE06": 4.13, "r²SCAN+rVV10": 3.99, "rev-vdW-DF2": 3.55}, "S-rich, with Re from hcp Re": {"HSE06": -0.35, "r²SCAN+rVV10": -0.48, "rev-vdW-DF2": -0.61}, "notes_on_the_results": {"caution": ["A carrier spreads over the cell, so this value depends on the cell's size. In r²SCAN+rVV10 it moves by +0.29 eV from Γ to the zone's boundary."]}}, "charge_with_the_Fermi_level_at_mid_gap": {"HSE06": "+1", "screened hybrid": "+1", "r²SCAN+rVV10": "+1", "rev-vdW-DF2": "+1"}, "charges_stable_within_the_gap": {"HSE06": [1, 0], "screened hybrid": [1, 0]}, "charge_transition_levels": [{"transition": "(+1/0)", "caution": "Some of these results are doubtful; see the notes after them.", "from_the_vacuum_eV": {"HSE06": -4.96, "screened hybrid": -5.11, "r²SCAN+rVV10": -5.31, "rev-vdW-DF2": -5.51, "r²SCAN+rVV10 with spin–orbit coupling": -5.31}, "above_the_valence_band_eV": {"HSE06": 0.81, "screened hybrid": 0.92, "r²SCAN+rVV10": 0.28, "rev-vdW-DF2": 0.07, "r²SCAN+rVV10 with spin–orbit coupling": 0.27}, "below_the_conduction_band_eV": {"HSE06": 0.28, "screened hybrid": 0.58, "r²SCAN+rVV10": 0.24, "rev-vdW-DF2": 0.23, "r²SCAN+rVV10 with spin–orbit coupling": 0.25}, "notes_on_the_results": {"caution": ["A carrier spreads over the cell, so this is a shallow, band-like level whose depth is mostly set by the cell's size, above all in the screened hybrid. In r²SCAN+rVV10 it moves by +0.21 eV from Γ to the zone's boundary."]}}, {"transition": "(0/-1)", "caution": "Some of these results are doubtful; see the notes after them.", "from_the_vacuum_eV": {"HSE06": -4.49, "screened hybrid": -4.44, "r²SCAN+rVV10": -4.31, "rev-vdW-DF2": -4.4, "r²SCAN+rVV10 with spin–orbit coupling": -4.34}, "above_the_valence_band_eV": {"HSE06": 1.28, "screened hybrid": 1.59, "r²SCAN+rVV10": 1.28, "rev-vdW-DF2": 1.17, "r²SCAN+rVV10 with spin–orbit coupling": 1.25}, "below_the_conduction_band_eV": {"HSE06": -0.19, "screened hybrid": -0.08, "r²SCAN+rVV10": -0.76, "rev-vdW-DF2": -0.88, "r²SCAN+rVV10 with spin–orbit coupling": -0.73}, "notes_on_the_results": {"caution": ["A carrier spreads over the cell at one of the two charges, so this value depends on the cell's size. In r²SCAN+rVV10 it moves by -0.22 eV from Γ to the zone's boundary. At the charge -1 the carrier is lower when spread over the cell in r²SCAN+rVV10, where a higher state that holds it is counted."]}}], "agreement_of_the_methods": "HSE06, r²SCAN+rVV10 and rev-vdW-DF2 agree on the sign of the formation energy from the elements, and span 0.58 eV, or 14% of the largest. HSE06, screened hybrid, r²SCAN+rVV10 and rev-vdW-DF2 agree on its charge at mid-gap. From the vacuum, the 4 functionals' (+1/0) levels span 0.55 eV, or 50% of HSE06's gap. From the vacuum, the 4 functionals' (0/-1) levels span 0.18 eV, or 16% of HSE06's gap.", "states": [{"charge": 1, "method": "HSE06", "net_spin_μB": 0, "structure": "One Re lies 0.09 Å inwards from a site of Ti, with 8 S at 2.43 (×2), 2.45 (×4) and 2.51 (×2) Å and 2 Ti at 3.35 Å.", "Bader_charges_e": ["Re +1.29"], "one_electron_levels_in_the_gap_eV": {"HSE06": [], "r²SCAN+rVV10 with spin–orbit coupling": []}, "charge_correction_eV": 0.71, "nearest_atoms": ["Re 0.00 0.00 1.20", "S 1.62 -1.00 2.75", "S 1.62 1.00 2.75", "S -1.61 -0.99 2.75", "S -1.61 1.00 2.75", "S 1.72 0.00 -0.51", "S -1.72 0.00 -0.51", "S 0.00 2.38 0.39", "S 0.00 -2.38 0.39", "Ti -3.35 0.00 1.26", "Ti 3.36 0.00 1.26"]}, {"charge": 0, "method": "HSE06", "net_spin_μB": 1, "structure": "One Re lies 0.08 Å inwards from a site of Ti, with 8 S at 2.43 (×2), 2.45 (×4) and 2.51 (×2) Å and 2 Ti at 3.35 Å.", "Bader_charges_e": ["Re +1.29"], "electrons_spread_over_the_cell": 1, "one_electron_levels_in_the_gap_eV": {"HSE06": [], "r²SCAN+rVV10 with spin–orbit coupling": []}, "nearest_atoms": ["Re 0.00 0.00 1.21", "S 1.62 1.00 2.75", "S 1.62 -1.00 2.75", "S -1.62 1.00 2.75", "S -1.62 -1.00 2.76", "S -1.71 0.00 -0.51", "S 1.72 0.00 -0.51", "S 0.00 2.38 0.39", "S 0.00 -2.38 0.39", "Ti -3.35 0.00 1.26", "Ti 3.36 0.00 1.26"], "next_states_found": [{"higher_by_eV": {"HSE06": 0.04}, "net_spin_μB": 1, "structure": "One Re lies 0.20 Å inwards and 0.26 Å sideways from a site of Ti, with 7 S at 2.37, 2.39, 2.41, 2.44 (×2), 2.48 and 2.51 Å and 2 Ti at 3.03 and 3.70 Å. From it, that site's other neighbours are 1 S at 3.47 Å."}]}, {"charge": -1, "method": "HSE06", "net_spin_μB": 0, "structure": "One Re lies 0.17 Å inwards and 0.30 Å sideways from a site of Ti, with 7 S at 2.36, 2.39 (×2), 2.41, 2.45, 2.47 and 2.54 Å and 2 Ti at 2.97 and 3.72 Å. From it, that site's other neighbours are 1 S at 3.70 Å.", "Bader_charges_e": ["Re +1.13"], "one_electron_levels_in_the_gap_eV": {"HSE06": ["0.34: filled, 37% on S, 33% on Re, 30% on Ti", "0.47: filled, 50% on Re, 36% on S, 14% on Ti"], "r²SCAN+rVV10 with spin–orbit coupling": ["0.28 (×2): filled", "0.47 (×2): filled"]}, "charge_correction_eV": 0.71, "nearest_atoms": ["Re 0.00 0.00 1.14", "S 1.72 -0.47 2.73", "S 1.94 0.09 -0.36", "S -1.52 0.09 -0.66", "S -1.33 1.03 2.83", "S -1.44 -0.97 2.80", "S 0.20 -2.35 0.39", "S 0.25 2.44 0.45", "Ti -2.96 0.07 1.24", "S 2.68 1.21 3.38", "Ti 3.69 0.22 1.49"]}], "lowest_neutral_shapes_of_the_search": [{"method": "r²SCAN+rVV10, roughly, in the small cell", "above_the_lowest_eV": 0.0, "net_spin_μB": 1, "structure": "One Re lies 0.18 Å inwards and 0.28 Å sideways from a site of Ti, with 7 S at 2.37, 2.39, 2.42, 2.45 (×2), 2.49 and 2.52 Å and 2 Ti at 3.00 and 3.73 Å. From it, that site's other neighbours are 1 S at 3.42 Å."}, {"method": "r²SCAN+rVV10, roughly, in the small cell", "above_the_lowest_eV": 0.05, "net_spin_μB": 1, "structure": "One Re lies 0.27 Å sideways from a site of Ti, with 8 S at 2.42 (×3), 2.44, 2.46, 2.48, 2.51 and 3.03 Å and 2 Ti at 3.22 and 3.41 Å."}, {"method": "r²SCAN+rVV10, roughly, in the small cell", "above_the_lowest_eV": 0.06, "net_spin_μB": 1, "structure": "One Re lies 0.07 Å inwards and 0.07 Å sideways from a site of Ti, with 8 S at 2.42, 2.45 (×2), 2.46 (×2), 2.48 and 2.54 (×2) Å and 2 Ti at 3.25 and 3.50 Å."}, {"method": "r²SCAN+rVV10, roughly, in the small cell", "above_the_lowest_eV": 0.48, "net_spin_μB": 3, "structure": "One Re lies 0.28 Å sideways from a site of Ti, with 8 S at 2.40 (×2), 2.43 (×3), 2.49 (×2) and 3.04 Å and 2 Ti at 3.50 Å."}], "run_times": ["r²SCAN+rVV10 single point in our DFT code (64 atoms): 19 s on 4 vCPUs (AMD EPYC).", "r²SCAN+rVV10 rough relaxations of the search, up to eight in turn, in our DFT code, 24 runs (64 atoms): 57 to 4,386 s each on 4 vCPUs (AMD EPYC, Intel Xeon).", "relaxations with a learned potential, and not DFT (64 atoms): 16 s on one shared H100.", "relaxations with the learned potential PET-MAD, and not DFT (64 atoms): 293 s on 16 vCPUs (AMD EPYC).", "r²SCAN+rVV10 single point in our DFT code, 5 runs (192 atoms): 58 to 152 s each on 16 vCPUs (AMD EPYC, Intel Xeon).", "r²SCAN+rVV10 relaxation in our DFT code, 15 runs (192 atoms): 133 to 1,377 s each on 16 vCPUs (AMD EPYC, Intel Xeon).", "HSE06 single point in our DFT code (192 atoms): 14 s on one H200.", "HSE06 relaxation in our DFT code, 6 runs (192 atoms): 14 to 23 s each on one H100.", "HSE06 search for a lower electronic state in our DFT code, 4 runs (192 atoms): 48 to 94 s each on one H100.", "r²SCAN+rVV10 search for a lower electronic state in our DFT code, 3 runs (192 atoms): 785 to 4,198 s each on 16 vCPUs (AMD EPYC 9755, Intel Xeon).", "screened hybrid single point in our DFT code (192 atoms): 42 s on one H200.", "screened hybrid single point with a search for a lower electronic state in our DFT code, 3 runs (192 atoms): 61 to 181 s each on one H100.", "rev-vdW-DF2 single point in our DFT code (192 atoms): 39 s on 16 vCPUs (AMD EPYC).", "rev-vdW-DF2 relaxation with a search for a lower electronic state in our DFT code, 3 runs (192 atoms): 154 to 529 s each on 16 vCPUs (AMD EPYC 9755, Intel Xeon).", "r²SCAN+rVV10 spin–orbit single point in our DFT code (192 atoms): 20 s on one H200.", "r²SCAN+rVV10 spin–orbit single point with a search for a lower electronic state in our DFT code, 3 runs (192 atoms): 26 to 71 s each on one H100."]}